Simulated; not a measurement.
{"material": "GaN with Yb on 8.33% of the cation sites, stress-free", "series": ["GaN with 4 X on cation sites, in a cell of 48 formula units, stress-free: the element X changes", "GaN with n Yb on cation sites, in a cell of 48 formula units, stress-free: the number n changes"], "method": "Plane-wave PAW DFT in our DFT code, with static nuclei, in a neutral periodic cell of 48 formula units, Ga44Yb4N48. Structures were searched with the learned potential PET-MAD, which also proposed the steps, and relaxed on r²SCAN+rVV10's forces at the k-point (¼, ¼, ¼). Values in r²SCAN, PBEsol and LDA are each relaxed again in that functional, on its own lattice, and HSE06's are single points on the r²SCAN+rVV10 structures. Energies, gaps and charges are taken on four k-points that include Γ, after a search for lower electronic states, which also tries spin in the main method, and in the others if the gap is narrow. A gap is between the last filled and the first empty level there, a defect's included. The smooth cutoff is centred at 570 eV, or 510 eV in HSE06. The cell's size and c/a are free, and it keeps its hexagonal shape. The cations are in one fixed quasi-random arrangement. The 4f shell of Yb is held in the core. Coordinations are Hoppe's effective ones, with their weighted bond lengths. The dopants' and vacancies' sites aren't searched again in the reversed state, so it can differ in energy. Uniform reversal is a climbing elastic band on which the columns of atoms along c are held in step. The atoms are otherwise free. A barrier is its top over the starting state. That top wasn't tested for a second unstable direction, so a lower way may lie beside it. The polarisation is half the charge that a reversal moves along c, by Berry phases. Those phases, and the images' and the reversed state's energies, are at (¼, ¼, ¼). The steepest slope is the field along c at which the band's own path would run downhill throughout. Nothing is relaxed in a field, so it only estimates the intrinsic coercive field. Real films switch by nuclei and moving walls, at lower fields. The free path holds no atoms, and its barrier depends on the cell's size. It was searched with PET-MAD, on which its way between the saddles rests. The other methods have only the saddle that is highest in the main one.", "known_errors": ["The checks against measurements give mean differences, for r²SCAN+rVV10 unless another method is named. Our marks were set beforehand. A value's is in brackets, and changes between compositions or stresses have to be within 50% of their size, with 80% going the right way.", "The polarisation, against the remanent one of AlScN, AlBN, AlYN, AlGdN, GaScN and ZnMgO films: 7% off on 15 values (mark 10%); the changes are 37% off; 6 of 6 go the right way. This met our marks.", "The steepest slope of a uniform reversal's energy against its polarisation, in stress-free cells, against alloy films' coercive fields: 4.0 times as large on 9 values (mark 50%). This missed our marks. In clamped AlScN it's 6 times. Films switch by nuclei and moving walls.", "That slope's relative changes, against those of coercive fields: the changes are 39% off; 12 of 14 go the right way. This met our marks.", "Barriers have no measured values. Other dopants weren't checked, nor the effects of vacancies.", "VASP's r²SCAN+rVV10 differs by 1% on 6 barriers (of 228 meV per formula unit on average).", "In undoped crystals, on 24 barriers (of 409 meV per formula unit on average), the differences from the RPA are 3% for r²SCAN+rVV10, 4% for r²SCAN, 8% for PBEsol, 4% for LDA and 2% for HSE06.", "The free path is searched twice, the second time harder, and the lower sound one is kept. ", "Our DFT code warns that the Berry phases' mesh is coarse, but 2×2×4 k-points changed 7 polarisations by 0.2% at most.", "Another quasi-random arrangement of the dopants changed 12 uniform barriers by 4% on average, and 19 meV per formula unit at most."], "starting_state": {"r²SCAN+rVV10": {"a_A": 3.224, "c_A": 5.205, "c_over_a": 1.614, "mean_u": 0.379, "least_and_most_buckling_of_a_column_A": [0.51, 0.67], "volume_per_cation_site_A3": 23.43, "by_element": {"Ga": {"coordination": 4.0, "bond_A": 1.951, "bader_charge_e": 1.66}, "Yb": {"coordination": 4.0, "bond_A": 2.162, "bader_charge_e": 1.94}, "N": {"coordination": 3.9, "bond_A": 1.959, "bader_charge_e": -1.68}}}, "gap_eV": {"r²SCAN+rVV10": 2.39, "HSE06": 3.25}}, "uniform_reversal": {"by the layered hexagonal structure": {"motion": "Each buckled layer flattens, and buckles the other way.", "barrier_meV_per_formula_unit": {"r²SCAN+rVV10": 415.5, "r²SCAN": 422.3, "PBEsol": 393.2, "LDA": 407.7, "HSE06": 418.5}, "polarisation_uC_per_cm2": {"r²SCAN+rVV10": 128.3, "r²SCAN": 127.7, "PBEsol": 128.0, "LDA": 130.7}, "steepest_slope_as_a_field_there_and_back_MV_per_cm": {"r²SCAN+rVV10": [36.0, 36.0], "r²SCAN": [35.3, 35.3], "PBEsol": [34.4, 34.3], "LDA": [36.0, 35.9]}, "reversed_state's_energy_meV_per_formula_unit": {"r²SCAN+rVV10": 0.2, "r²SCAN": 0.2, "PBEsol": 0.1, "LDA": 0.1}, "r²SCAN+rVV10": {"anions'_mean_travel_against_the_cations_A": 1.259, "effective_charge_of_an_anion_over_that_travel_e": -2.98, "images": {"charge_switched_uC_per_cm2": [0.0, 6.6, 17.1, 34.4, 59.9, 92.3, 128.3, 163.9, 196.2, 222.1, 239.5, 250.0, 256.5], "energy_meV_per_formula_unit": [0.0, 18.9, 73.7, 159.8, 270.4, 373.5, 415.9, 374.4, 272.2, 160.4, 73.9, 19.1, 0.2], "largest_force_left_eV_per_A": 0.08}}, "top": {"r²SCAN+rVV10": {"a_A": 3.357, "c_A": 4.692, "c_over_a": 1.398, "mean_u": 0.5, "least_and_most_buckling_of_a_column_A": [-0.01, 0.01], "volume_per_cation_site_A3": 22.9, "by_element": {"Ga": {"coordination": 3.6, "bond_A": 1.952, "bader_charge_e": 1.69}, "Yb": {"coordination": 4.6, "bond_A": 2.196, "bader_charge_e": 1.95}, "N": {"coordination": 3.5, "bond_A": 1.963, "bader_charge_e": -1.71}}}, "gap_eV": {"r²SCAN+rVV10": 1.79, "HSE06": 2.6}}}}, "lowest_free_path_found": {"search": "PET-MAD relaxed 10 paths, towards 1 reversed state. The one that was kept, by its r²SCAN+rVV10 top, began as the route by the layered hexagonal structure, taken by single columns. It has 18 high summits in PET-MAD, of which r²SCAN+rVV10 refined 1.", "barrier_meV_per_formula_unit": {"r²SCAN+rVV10": 104.2, "r²SCAN": 98.1, "PBEsol": 97.4, "LDA": 104.4, "HSE06": 94.1}, "r²SCAN+rVV10": {"barrier_eV_per_cell": 5.0, "barrier_over_the_lowest_uniform_one": 0.25, "columns_at_the_top": {"under a fifth of the way": 15, "on their way": 1, "over four fifths of the way": 8}}, "top": {"r²SCAN+rVV10": {"a_A": 3.237, "c_A": 5.286, "c_over_a": 1.633, "mean_u": 0.4629, "least_and_most_buckling_of_a_column_A": [-0.7, 0.7], "volume_per_cation_site_A3": 23.98, "by_element": {"Ga": {"coordination": 3.9, "bond_A": 1.946, "bader_charge_e": 1.66}, "Yb": {"coordination": 4.0, "bond_A": 2.168, "bader_charge_e": 1.96}, "N": {"coordination": 3.8, "bond_A": 1.955, "bader_charge_e": -1.68}}}, "gap_eV": {"r²SCAN+rVV10": 2.17, "HSE06": 3.01}}}, "changes": {"from": "GaN, stress-free", "the barrier to uniform reversal by the layered hexagonal structure, in meV per formula unit": {"r²SCAN+rVV10": -74.7, "r²SCAN": -73.1, "PBEsol": -74.9, "LDA": -79.3, "HSE06": -71.2, "methods_agree_on_the_sign": "yes"}, "the barrier on the lowest free path found, in meV per formula unit": {"r²SCAN+rVV10": -22.0, "r²SCAN": -21.9, "PBEsol": -21.1, "LDA": -22.2, "HSE06": -22.3, "methods_agree_on_the_sign": "yes"}, "the polarisation that reverses by the layered hexagonal structure, in μC/cm²": {"r²SCAN+rVV10": -5.9, "r²SCAN": -5.8, "PBEsol": -5.7, "LDA": -5.9, "methods_agree_on_the_sign": "yes"}}, "r²SCAN+rVV10_structure_at_the_top_by_the_layered_hexagonal_structure": {"cell_A": [[10.071, 0.0, 0.0], [0.0, 11.629, 0.0], [0.0, 0.0, 9.385]], "fractional_positions": {"Ga": "0.0006 0.0017 0.9695; 0.1661 0.2510 0.9689; 0.0018 0.1672 0.2168; 0.1629 0.4170 0.2150; 0.9935 0.0011 0.4699; 0.1600 0.2517 0.4702; 0.9998 0.1676 0.7229; 0.1616 0.4176 0.7222; 0.9995 0.4999 0.9706; 0.1650 0.7505 0.9678; 0.0033 0.6667 0.2164; 0.1629 0.9160 0.2156; 0.9917 0.4990 0.4682; 0.1582 0.7517 0.4710; 0.9993 0.6651 0.7230; 0.1614 0.9163 0.7234; 0.3316 0.9997 0.9692; 0.5003 0.2448 0.9718; 0.3302 0.1689 0.2163; 0.5006 0.4099 0.2173; 0.5055 0.2474 0.4691; 0.3304 0.1636 0.7237; 0.3314 0.5018 0.9700; 0.4986 0.7518 0.9658; 0.3291 0.6724 0.2150; 0.4984 0.9212 0.2149; 0.5042 0.7531 0.4742; 0.3291 0.6728 0.7224; 0.5030 0.9168 0.7244; 0.6683 0.9990 0.9708; 0.8338 0.2483 0.9700; 0.6682 0.1646 0.2172; 0.8356 0.4097 0.2155; 0.6739 0.9988 0.4691; 0.8335 0.2483 0.4699; 0.6705 0.1595 0.7229; 0.8387 0.4154 0.7245; 0.6704 0.4986 0.9708; 0.8367 0.7518 0.9690; 0.8382 0.9208 0.2159; 0.6738 0.4973 0.4705; 0.8368 0.7517 0.4713; 0.6723 0.6705 0.7225; 0.8364 0.9170 0.7241", "Yb": "0.3318 0.9999 0.4701; 0.5039 0.4133 0.7256; 0.3292 0.5039 0.4641; 0.6671 0.6670 0.2189", "N": "0.0015 0.0044 0.2124; 0.1651 0.2509 0.2137; 0.9990 0.1645 0.4750; 0.1465 0.4118 0.4624; 0.9998 0.0018 0.7271; 0.1668 0.2518 0.7253; 0.9997 0.1680 0.9646; 0.1669 0.4175 0.9755; 0.9968 0.5013 0.2121; 0.1644 0.7501 0.2132; 0.9985 0.6625 0.4744; 0.1461 0.9115 0.4656; 0.0000 0.4994 0.7268; 0.1625 0.7526 0.7257; 0.9991 0.6663 0.9651; 0.1662 0.9169 0.9735; 0.3308 0.0023 0.2175; 0.4988 0.2451 0.2147; 0.3314 0.1846 0.4705; 0.5154 0.4106 0.4701; 0.3296 0.9964 0.7220; 0.5022 0.2294 0.7254; 0.3312 0.1656 0.9695; 0.4986 0.4151 0.9716; 0.3346 0.5019 0.2165; 0.4852 0.7602 0.2141; 0.3316 0.6883 0.4714; 0.5186 0.9132 0.4752; 0.3191 0.5079 0.7194; 0.5016 0.7492 0.7257; 0.3325 0.6676 0.9669; 0.4990 0.9187 0.9640; 0.6676 0.9981 0.2120; 0.8363 0.2456 0.2229; 0.6688 0.1628 0.4643; 0.8333 0.4135 0.4693; 0.6712 0.9966 0.7280; 0.8316 0.2492 0.7171; 0.6692 0.1658 0.9758; 0.8354 0.4130 0.9706; 0.6680 0.4828 0.2127; 0.8503 0.7590 0.2238; 0.6683 0.6643 0.4723; 0.8343 0.9170 0.4696; 0.6851 0.5083 0.7280; 0.8367 0.7530 0.7163; 0.6687 0.6685 0.9685; 0.8352 0.9164 0.9704"}}, "run_times": ["one route's r²SCAN+rVV10 relaxations and elastic bands in our DFT code, with starts and steps from PET-MAD (96 atoms): 997 s on 8 vCPUs (AMD EPYC).", "a search for paths with PET-MAD, and its r²SCAN+rVV10 saddles in our DFT code, 2 runs (96 atoms): 1,862 to 5,084 s each on 16 vCPUs (Intel Xeon).", "r²SCAN+rVV10 single points in our DFT code, with a search for lower electronic states and Bader charges (96 atoms): 1,125 s on 8 vCPUs (Intel Xeon).", "the phases, bands and saddle relaxed again in r²SCAN, in our DFT code, with steps from PET-MAD (96 atoms): 798 s on 8 vCPUs (Intel Xeon).", "r²SCAN single points in our DFT code, with a search for lower electronic states (96 atoms): 932 s on 8 vCPUs (Intel Xeon).", "the phases, bands and saddle relaxed again in PBEsol, in our DFT code, with steps from PET-MAD (96 atoms): 374 s on 8 vCPUs (AMD EPYC).", "PBEsol single points in our DFT code, with a search for lower electronic states (96 atoms): 331 s on 8 vCPUs (AMD EPYC).", "the phases, bands and saddle relaxed again in LDA, in our DFT code, with steps from PET-MAD (96 atoms): 556 s on 8 vCPUs (Intel Xeon).", "LDA single points in our DFT code, with a search for lower electronic states (96 atoms): 343 s on 8 vCPUs (Intel Xeon).", "HSE06 single points in our DFT code, with a search for lower electronic states (96 atoms): 2,048 s on 16 vCPUs (AMD EPYC).", "r²SCAN+rVV10 single points in our DFT code, with a search for lower electronic states and Berry phases (96 atoms): 655 s on 8 vCPUs (Intel Xeon).", "r²SCAN single points in our DFT code, with a search for lower electronic states and Berry phases (96 atoms): 402 s on 8 vCPUs (AMD EPYC).", "PBEsol single points in our DFT code, with a search for lower electronic states and Berry phases (96 atoms): 312 s on 8 vCPUs (AMD EPYC).", "LDA single points in our DFT code, with a search for lower electronic states and Berry phases (96 atoms): 269 s on 8 vCPUs (AMD EPYC)."]}